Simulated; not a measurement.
{"series": "On amorphous GaF₃, one Ga atom takes one C₂H₅ after another", "what_changes": "their number", "about": "These values are gathered from the members' own records, and the series may have further members that aren't given here. A pair of members is compared in the methods that have both. The methods disagree on it if two put it in opposite orders, each by more than any stated margin, and it's otherwise too close to tell if one is within that margin. Signs are counted likewise. A percentage is null where the mean size is within the margin. Agreement between methods doesn't show that they're right.", "quantities": [{"quantity": "the energy to take up the last ligand from its acid, in eV", "methods_and_checks": ["A model of a step in thermal atomic layer etching. Materials and reagents are varied systematically, so this pair needn't be a known or workable etch. Each value is the energy of its equation's right side less the left, so a large positive one is a very unfavourable step. What isn't in square brackets is a gas. Each gas is the one written molecule, though some would condense or form dimers, as those of Al and Ga do strongly. Plane-wave PAW DFT, with no zero-point terms. Learned potentials proposed the structures, r²SCAN+rVV10 converged them, and any other method is a single point on those. RPBE has no dispersion term, so can put a state that dispersion binds, as it does a large adsorbed molecule, far too high. This sort missed our check against the temperatures at which chlorosilanes and TiCl₄ begin to etch fluoride powders, which tests only an order. Over 17 cases, the energy of an atom's whole removal from one flat face in r²SCAN+rVV10 put 28 of 38 like pairs (74%) in the measured order, where the mark was 75% and chance gives 50%. Those cases rest on seven slabs, and no other ligand or sort of surface was tested. With two or more ligands on the atom, one search alone can miss a far lower form. "], "members": [{"member": "1", "note": "[surface] + C₂H₆ → [Ga with 1 C₂H₅] + HF. Its own record lists a doubt.", "r²SCAN+rVV10": 0.37, "HSE06-D3(BJ)": 0.23, "rev-vdW-DF2": 0.18, "RPBE": 0.39, "ωB97M-V": 0.28}, {"member": "2", "note": "[Ga with 1 C₂H₅] + C₂H₆ → [Ga with 2 C₂H₅] + HF. With 2 C₂H₅, the Ga atom has moved 3.4 Å from its site, and is already partly removed. By DFT, the surface with 2 C₂H₅ on its Ga atom and 2 F fewer is metastable by about 0.3 eV. Its own record lists a doubt.", "r²SCAN+rVV10": 1.88, "HSE06-D3(BJ)": 1.8, "rev-vdW-DF2": 1.66, "RPBE": 1.84, "ωB97M-V": 1.79}, {"member": "3", "note": "[Ga with 2 C₂H₅] + C₂H₆ → [Ga with 3 C₂H₅] + HF. With 2 C₂H₅, the Ga atom has moved 3.4 Å from its site, and is already partly removed. With 3 C₂H₅, the Ga atom has moved 2.3 Å from its site, and is already partly removed. With 3 C₂H₅, a ligand is mainly bonded to a neighbouring Ga atom. By a learned potential, the surface with 3 C₂H₅ on its Ga atom and 3 F fewer is metastable by about 0.6 eV. Its own record lists a doubt.", "r²SCAN+rVV10": 1.85, "HSE06-D3(BJ)": 1.49, "rev-vdW-DF2": 1.46, "RPBE": 1.39, "ωB97M-V": 1.73}], "agreement": {"margin": 0.03, "all methods but RPBE": {"on_each_member's_sign": {"agree": 3, "disagree": 0}, "on_each_pair's_order": {"agree": 2, "disagree": 0, "too_close_to_tell": 1}}, "all methods": {"on_each_member's_sign": {"agree": 3, "disagree": 0}, "on_each_pair's_order": {"agree": 2, "disagree": 0, "too_close_to_tell": 1}}, "HSE06-D3(BJ) against r²SCAN+rVV10": {"on_each_member's_sign": {"agree": 3, "disagree": 0}, "on_each_pair's_order": {"agree": 2, "disagree": 0, "too_close_to_tell": 1}, "mean_difference": -0.193, "mean_absolute_difference_as_percent_of_the_mean_size": 14.1, "mean_absolute_difference_in_changes_between_members_as_percent_of_their_mean_size": 18.5}, "rev-vdW-DF2 against r²SCAN+rVV10": {"on_each_member's_sign": {"agree": 3, "disagree": 0}, "on_each_pair's_order": {"agree": 2, "disagree": 0, "too_close_to_tell": 1}, "mean_difference": -0.267, "mean_absolute_difference_as_percent_of_the_mean_size": 19.5, "mean_absolute_difference_in_changes_between_members_as_percent_of_their_mean_size": 13.2}, "ωB97M-V against r²SCAN+rVV10": {"on_each_member's_sign": {"agree": 3, "disagree": 0}, "on_each_pair's_order": {"agree": 2, "disagree": 0, "too_close_to_tell": 1}, "mean_difference": -0.1, "mean_absolute_difference_as_percent_of_the_mean_size": 7.3, "mean_absolute_difference_in_changes_between_members_as_percent_of_their_mean_size": 2.0}, "RPBE against r²SCAN+rVV10": {"on_each_member's_sign": {"agree": 3, "disagree": 0}, "on_each_pair's_order": {"agree": 2, "disagree": 0, "too_close_to_tell": 1}, "mean_difference": -0.16, "mean_absolute_difference_as_percent_of_the_mean_size": 12.7, "mean_absolute_difference_in_changes_between_members_as_percent_of_their_mean_size": 31.8}}}, {"quantity": "the energy for the atom to leave with its ligands, in eV", "methods_and_checks": ["A model of a step in thermal atomic layer etching. Materials and reagents are varied systematically, so this pair needn't be a known or workable etch. Each value is the energy of its equation's right side less the left, so a large positive one is a very unfavourable step. What isn't in square brackets is a gas. Each gas is the one written molecule, though some would condense or form dimers, as those of Al and Ga do strongly. Plane-wave PAW DFT, with no zero-point terms. Learned potentials proposed the structures, r²SCAN+rVV10 converged them, and any other method is a single point on those. RPBE has no dispersion term, so can put a state that dispersion binds, as it does a large adsorbed molecule, far too high. This sort missed our check against the temperatures at which chlorosilanes and TiCl₄ begin to etch fluoride powders, which tests only an order. Over 17 cases, the energy of an atom's whole removal from one flat face in r²SCAN+rVV10 put 28 of 38 like pairs (74%) in the measured order, where the mark was 75% and chance gives 50%. Those cases rest on seven slabs, and no other ligand or sort of surface was tested. With two or more ligands on the atom, one search alone can miss a far lower form. "], "members": [{"member": "1", "note": "[Ga with 1 C₂H₅] → [vacancy] + GaF₂(C₂H₅). In r²SCAN+rVV10 the vacancy can heal by 0.1 eV. Its own record lists a doubt.", "r²SCAN+rVV10": 3.32, "HSE06-D3(BJ)": 3.05, "rev-vdW-DF2": 2.76, "RPBE": 1.85, "ωB97M-V": 3.24}, {"member": "2", "note": "[Ga with 2 C₂H₅] → [vacancy] + GaF(C₂H₅)₂. With 2 C₂H₅, the Ga atom has moved 3.4 Å from its site, and is already partly removed. By DFT, the surface with 2 C₂H₅ on its Ga atom and 2 F fewer is metastable by about 0.3 eV. In r²SCAN+rVV10 the vacancy can heal by 0.1 eV. Its own record lists a doubt.", "r²SCAN+rVV10": 2.6, "HSE06-D3(BJ)": 2.3, "rev-vdW-DF2": 2.19, "RPBE": 1.15, "ωB97M-V": 2.54}, {"member": "3", "note": "[Ga with 3 C₂H₅] → [vacancy] + Ga(C₂H₅)₃. With 3 C₂H₅, the Ga atom has moved 2.3 Å from its site, and is already partly removed. With 3 C₂H₅, a ligand is mainly bonded to a neighbouring Ga atom. By a learned potential, the surface with 3 C₂H₅ on its Ga atom and 3 F fewer is metastable by about 0.6 eV. In r²SCAN+rVV10 the vacancy can heal by 0.1 eV. Its own record lists a doubt.", "r²SCAN+rVV10": 2.19, "HSE06-D3(BJ)": 2.15, "rev-vdW-DF2": 2.13, "RPBE": 1.23, "ωB97M-V": 2.18}], "agreement": {"margin": 0.03, "all methods but RPBE": {"on_each_member's_sign": {"agree": 3, "disagree": 0}, "on_each_pair's_order": {"agree": 3, "disagree": 0}}, "all methods": {"on_each_member's_sign": {"agree": 3, "disagree": 0}, "on_each_pair's_order": {"agree": 2, "disagree": 1}}, "HSE06-D3(BJ) against r²SCAN+rVV10": {"on_each_member's_sign": {"agree": 3, "disagree": 0}, "on_each_pair's_order": {"agree": 3, "disagree": 0}, "mean_difference": -0.203, "mean_absolute_difference_as_percent_of_the_mean_size": 7.5, "mean_absolute_difference_in_changes_between_members_as_percent_of_their_mean_size": 23.0}, "rev-vdW-DF2 against r²SCAN+rVV10": {"on_each_member's_sign": {"agree": 3, "disagree": 0}, "on_each_pair's_order": {"agree": 3, "disagree": 0}, "mean_difference": -0.343, "mean_absolute_difference_as_percent_of_the_mean_size": 12.7, "mean_absolute_difference_in_changes_between_members_as_percent_of_their_mean_size": 44.2}, "ωB97M-V against r²SCAN+rVV10": {"on_each_member's_sign": {"agree": 3, "disagree": 0}, "on_each_pair's_order": {"agree": 3, "disagree": 0}, "mean_difference": -0.05, "mean_absolute_difference_as_percent_of_the_mean_size": 1.8, "mean_absolute_difference_in_changes_between_members_as_percent_of_their_mean_size": 6.2}, "RPBE against r²SCAN+rVV10": {"on_each_member's_sign": {"agree": 3, "disagree": 0}, "on_each_pair's_order": {"agree": 2, "disagree": 1}, "mean_difference": -1.29, "mean_absolute_difference_as_percent_of_the_mean_size": 47.8, "mean_absolute_difference_in_changes_between_members_as_percent_of_their_mean_size": 45.1}}}, {"quantity": "the energy of the whole removal from this site, in eV", "methods_and_checks": ["A model of a step in thermal atomic layer etching. Materials and reagents are varied systematically, so this pair needn't be a known or workable etch. Each value is the energy of its equation's right side less the left, so a large positive one is a very unfavourable step. What isn't in square brackets is a gas. Each gas is the one written molecule, though some would condense or form dimers, as those of Al and Ga do strongly. Plane-wave PAW DFT, with no zero-point terms. Learned potentials proposed the structures, r²SCAN+rVV10 converged them, and any other method is a single point on those. RPBE has no dispersion term, so can put a state that dispersion binds, as it does a large adsorbed molecule, far too high. This sort missed our check against the temperatures at which chlorosilanes and TiCl₄ begin to etch fluoride powders, which tests only an order. Over 17 cases, the energy of an atom's whole removal from one flat face in r²SCAN+rVV10 put 28 of 38 like pairs (74%) in the measured order, where the mark was 75% and chance gives 50%. Those cases rest on seven slabs, and no other ligand or sort of surface was tested. With two or more ligands on the atom, one search alone can miss a far lower form. "], "members": [{"member": "1", "note": "[surface] + C₂H₆ → [vacancy] + GaF₂(C₂H₅) + HF. In r²SCAN+rVV10 the vacancy can heal by 0.1 eV. Its own record lists a doubt.", "r²SCAN+rVV10": 3.69, "HSE06-D3(BJ)": 3.28, "rev-vdW-DF2": 2.95, "RPBE": 2.24, "ωB97M-V": 3.52}, {"member": "2", "note": "[surface] + 2 C₂H₆ → [vacancy] + GaF(C₂H₅)₂ + 2 HF. In r²SCAN+rVV10 the vacancy can heal by 0.1 eV. Its own record lists a doubt.", "r²SCAN+rVV10": 4.86, "HSE06-D3(BJ)": 4.33, "rev-vdW-DF2": 4.04, "RPBE": 3.38, "ωB97M-V": 4.61}, {"member": "3", "note": "[surface] + 3 C₂H₆ → [vacancy] + Ga(C₂H₅)₃ + 3 HF. In r²SCAN+rVV10 the vacancy can heal by 0.1 eV. Its own record lists a doubt.", "r²SCAN+rVV10": 6.3, "HSE06-D3(BJ)": 5.67, "rev-vdW-DF2": 5.44, "RPBE": 4.85, "ωB97M-V": 5.98}], "agreement": {"margin": 0.03, "all methods but RPBE": {"on_each_member's_sign": {"agree": 3, "disagree": 0}, "on_each_pair's_order": {"agree": 3, "disagree": 0}}, "all methods": {"on_each_member's_sign": {"agree": 3, "disagree": 0}, "on_each_pair's_order": {"agree": 3, "disagree": 0}}, "HSE06-D3(BJ) against r²SCAN+rVV10": {"on_each_member's_sign": {"agree": 3, "disagree": 0}, "on_each_pair's_order": {"agree": 3, "disagree": 0}, "mean_difference": -0.523, "mean_absolute_difference_as_percent_of_the_mean_size": 10.6, "mean_absolute_difference_in_changes_between_members_as_percent_of_their_mean_size": 8.4}, "rev-vdW-DF2 against r²SCAN+rVV10": {"on_each_member's_sign": {"agree": 3, "disagree": 0}, "on_each_pair's_order": {"agree": 3, "disagree": 0}, "mean_difference": -0.807, "mean_absolute_difference_as_percent_of_the_mean_size": 16.3, "mean_absolute_difference_in_changes_between_members_as_percent_of_their_mean_size": 4.6}, "ωB97M-V against r²SCAN+rVV10": {"on_each_member's_sign": {"agree": 3, "disagree": 0}, "on_each_pair's_order": {"agree": 3, "disagree": 0}, "mean_difference": -0.247, "mean_absolute_difference_as_percent_of_the_mean_size": 5.0, "mean_absolute_difference_in_changes_between_members_as_percent_of_their_mean_size": 5.7}, "RPBE against r²SCAN+rVV10": {"on_each_member's_sign": {"agree": 3, "disagree": 0}, "on_each_pair's_order": {"agree": 3, "disagree": 0}, "mean_difference": -1.46, "mean_absolute_difference_as_percent_of_the_mean_size": 29.5, "mean_absolute_difference_in_changes_between_members_as_percent_of_their_mean_size": 1.1}}}, {"quantity": "the energy to take up the last ligand from another reagent, in eV", "methods_and_checks": ["A model of a step in thermal atomic layer etching. Materials and reagents are varied systematically, so this pair needn't be a known or workable etch. Each value is the energy of its equation's right side less the left, so a large positive one is a very unfavourable step. What isn't in square brackets is a gas. Each gas is the one written molecule, though some would condense or form dimers, as those of Al and Ga do strongly. Plane-wave PAW DFT, with no zero-point terms. Learned potentials proposed the structures, r²SCAN+rVV10 converged them, and any other method is a single point on those. RPBE has no dispersion term, so can put a state that dispersion binds, as it does a large adsorbed molecule, far too high. This sort missed our check against the temperatures at which chlorosilanes and TiCl₄ begin to etch fluoride powders, which tests only an order. Over 17 cases, the energy of an atom's whole removal from one flat face in r²SCAN+rVV10 put 28 of 38 like pairs (74%) in the measured order, where the mark was 75% and chance gives 50%. Those cases rest on seven slabs, and no other ligand or sort of surface was tested. With two or more ligands on the atom, one search alone can miss a far lower form. "], "members": [{"member": "1", "note": "[surface] + Zn(C₂H₅)₂ → [Ga with 1 C₂H₅] + ZnF(C₂H₅). Its own record lists a doubt.", "r²SCAN+rVV10": -0.95, "HSE06-D3(BJ)": -0.99, "rev-vdW-DF2": -1.08, "RPBE": -0.89, "ωB97M-V": -0.99}, {"member": "2", "note": "[Ga with 1 C₂H₅] + Zn(C₂H₅)₂ → [Ga with 2 C₂H₅] + ZnF(C₂H₅). With 2 C₂H₅, the Ga atom has moved 3.4 Å from its site, and is already partly removed. By DFT, the surface with 2 C₂H₅ on its Ga atom and 2 F fewer is metastable by about 0.3 eV. Its own record lists a doubt.", "r²SCAN+rVV10": 0.56, "HSE06-D3(BJ)": 0.59, "rev-vdW-DF2": 0.4, "RPBE": 0.56, "ωB97M-V": 0.53}, {"member": "3", "note": "[Ga with 2 C₂H₅] + Zn(C₂H₅)₂ → [Ga with 3 C₂H₅] + ZnF(C₂H₅). With 2 C₂H₅, the Ga atom has moved 3.4 Å from its site, and is already partly removed. With 3 C₂H₅, the Ga atom has moved 2.3 Å from its site, and is already partly removed. With 3 C₂H₅, a ligand is mainly bonded to a neighbouring Ga atom. By a learned potential, the surface with 3 C₂H₅ on its Ga atom and 3 F fewer is metastable by about 0.6 eV. Its own record lists a doubt.", "r²SCAN+rVV10": 0.54, "HSE06-D3(BJ)": 0.27, "rev-vdW-DF2": 0.19, "RPBE": 0.11, "ωB97M-V": 0.47}], "agreement": {"margin": 0.03, "all methods but RPBE": {"on_each_member's_sign": {"agree": 3, "disagree": 0}, "on_each_pair's_order": {"agree": 2, "disagree": 0, "too_close_to_tell": 1}}, "all methods": {"on_each_member's_sign": {"agree": 3, "disagree": 0}, "on_each_pair's_order": {"agree": 2, "disagree": 0, "too_close_to_tell": 1}}, "HSE06-D3(BJ) against r²SCAN+rVV10": {"on_each_member's_sign": {"agree": 3, "disagree": 0}, "on_each_pair's_order": {"agree": 2, "disagree": 0, "too_close_to_tell": 1}, "mean_difference": -0.0933, "mean_absolute_difference_as_percent_of_the_mean_size": 16.6, "mean_absolute_difference_in_changes_between_members_as_percent_of_their_mean_size": 19.9}, "rev-vdW-DF2 against r²SCAN+rVV10": {"on_each_member's_sign": {"agree": 3, "disagree": 0}, "on_each_pair's_order": {"agree": 2, "disagree": 0, "too_close_to_tell": 1}, "mean_difference": -0.213, "mean_absolute_difference_as_percent_of_the_mean_size": 31.2, "mean_absolute_difference_in_changes_between_members_as_percent_of_their_mean_size": 14.6}, "ωB97M-V against r²SCAN+rVV10": {"on_each_member's_sign": {"agree": 3, "disagree": 0}, "on_each_pair's_order": {"agree": 2, "disagree": 0, "too_close_to_tell": 1}, "mean_difference": -0.0467, "mean_absolute_difference_as_percent_of_the_mean_size": 6.8, "mean_absolute_difference_in_changes_between_members_as_percent_of_their_mean_size": 2.6}, "RPBE against r²SCAN+rVV10": {"on_each_member's_sign": {"agree": 3, "disagree": 0}, "on_each_pair's_order": {"agree": 2, "disagree": 0, "too_close_to_tell": 1}, "mean_difference": -0.123, "mean_absolute_difference_as_percent_of_the_mean_size": 23.9, "mean_absolute_difference_in_changes_between_members_as_percent_of_their_mean_size": 32.5}}}, {"quantity": "the energy of the whole removal from this site by that reagent, in eV", "methods_and_checks": ["A model of a step in thermal atomic layer etching. Materials and reagents are varied systematically, so this pair needn't be a known or workable etch. Each value is the energy of its equation's right side less the left, so a large positive one is a very unfavourable step. What isn't in square brackets is a gas. Each gas is the one written molecule, though some would condense or form dimers, as those of Al and Ga do strongly. Plane-wave PAW DFT, with no zero-point terms. Learned potentials proposed the structures, r²SCAN+rVV10 converged them, and any other method is a single point on those. RPBE has no dispersion term, so can put a state that dispersion binds, as it does a large adsorbed molecule, far too high. This sort missed our check against the temperatures at which chlorosilanes and TiCl₄ begin to etch fluoride powders, which tests only an order. Over 17 cases, the energy of an atom's whole removal from one flat face in r²SCAN+rVV10 put 28 of 38 like pairs (74%) in the measured order, where the mark was 75% and chance gives 50%. Those cases rest on seven slabs, and no other ligand or sort of surface was tested. With two or more ligands on the atom, one search alone can miss a far lower form. "], "members": [{"member": "1", "note": "[surface] + Zn(C₂H₅)₂ → [vacancy] + GaF₂(C₂H₅) + ZnF(C₂H₅). In r²SCAN+rVV10 the vacancy can heal by 0.1 eV. Its own record lists a doubt.", "r²SCAN+rVV10": 2.38, "HSE06-D3(BJ)": 2.06, "rev-vdW-DF2": 1.68, "RPBE": 0.96, "ωB97M-V": 2.25}, {"member": "2", "note": "[surface] + 2 Zn(C₂H₅)₂ → [vacancy] + GaF(C₂H₅)₂ + 2 ZnF(C₂H₅). In r²SCAN+rVV10 the vacancy can heal by 0.1 eV. Its own record lists a doubt.", "r²SCAN+rVV10": 2.22, "HSE06-D3(BJ)": 1.9, "rev-vdW-DF2": 1.5, "RPBE": 0.82, "ωB97M-V": 2.09}, {"member": "3", "note": "[surface] + 3 Zn(C₂H₅)₂ → [vacancy] + Ga(C₂H₅)₃ + 3 ZnF(C₂H₅). In r²SCAN+rVV10 the vacancy can heal by 0.1 eV. Its own record lists a doubt.", "r²SCAN+rVV10": 2.35, "HSE06-D3(BJ)": 2.02, "rev-vdW-DF2": 1.64, "RPBE": 1.0, "ωB97M-V": 2.2}], "agreement": {"margin": 0.03, "all methods but RPBE": {"on_each_member's_sign": {"agree": 3, "disagree": 0}, "on_each_pair's_order": {"agree": 2, "disagree": 0, "too_close_to_tell": 1}}, "all methods": {"on_each_member's_sign": {"agree": 3, "disagree": 0}, "on_each_pair's_order": {"agree": 2, "disagree": 1}}, "HSE06-D3(BJ) against r²SCAN+rVV10": {"on_each_member's_sign": {"agree": 3, "disagree": 0}, "on_each_pair's_order": {"agree": 2, "disagree": 0, "too_close_to_tell": 1}, "mean_difference": -0.323, "mean_absolute_difference_as_percent_of_the_mean_size": 14.0, "mean_absolute_difference_in_changes_between_members_as_percent_of_their_mean_size": 6.3}, "rev-vdW-DF2 against r²SCAN+rVV10": {"on_each_member's_sign": {"agree": 3, "disagree": 0}, "on_each_pair's_order": {"agree": 2, "disagree": 0, "too_close_to_tell": 1}, "mean_difference": -0.71, "mean_absolute_difference_as_percent_of_the_mean_size": 30.6, "mean_absolute_difference_in_changes_between_members_as_percent_of_their_mean_size": 12.5}, "ωB97M-V against r²SCAN+rVV10": {"on_each_member's_sign": {"agree": 3, "disagree": 0}, "on_each_pair's_order": {"agree": 2, "disagree": 0, "too_close_to_tell": 1}, "mean_difference": -0.137, "mean_absolute_difference_as_percent_of_the_mean_size": 5.9, "mean_absolute_difference_in_changes_between_members_as_percent_of_their_mean_size": 12.5}, "RPBE against r²SCAN+rVV10": {"on_each_member's_sign": {"agree": 3, "disagree": 0}, "on_each_pair's_order": {"agree": 2, "disagree": 0, "too_close_to_tell": 1}, "mean_difference": -1.39, "mean_absolute_difference_as_percent_of_the_mean_size": 60.0, "mean_absolute_difference_in_changes_between_members_as_percent_of_their_mean_size": 43.7}}}]}